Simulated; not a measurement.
{"formula": "NaCaGdF6", "space_group": "P3", "property": "refractive index and optical absorption", "method": {"name": "r²SCAN by independent particles, moved to HSE06's gap, without excitons, local fields, phonons or spin–orbit coupling", "program": "dft", "known_error": "We have no test on magnets, and in our tests on 54 other crystals with direct gaps over 1.2 eV, it missed the refractive index measured below the gap by 3% on average."}, "notes": ["In a magnet one shift for all transitions is crude, and those within an ion's own shell, which colour many such crystals, are missing. r²SCAN misplaces the f levels of Gd, so the transitions from or to them are unreliable.", "The onsets rest on HSE06's gap, which is too narrow in such halides, and leave out excitons, which lower a real edge and so take back part of that error. In our tests on five, that gap lay from 1.5 eV under the measured edge of absorption to 0.3 above it.", "The remaining notes are on the crystal's structure and ground state.", "The gap of a halide in r²SCAN is typically 25 to 35% too narrow, by our tests.", "r²SCAN can choose the wrong magnetic order, or give one to a crystal that really has none."], "caution": "The crystal's structure or ground state is in some doubt; see the notes after the results.", "structure": {"cell": {"a": 5.986, "c": 3.598}, "sites": [["Na", "1a", 0, 0, 0], ["Ca", "1b", "1/3", "2/3", 0.2333], ["Gd", "1c", "2/3", "1/3", 0.7201], ["F", "3d", 0.0761, 0.6914, 0.7291], ["F", "3d", 0.3955, 0.0895, 0.2226]], "relaxed_in": "r²SCAN", "starting_structure": "a calculated one, made by putting other elements into a structure from the Materials Project or the Crystallography Open Database and relaxing it with the learned potential PET-OMat"}, "values": {"refractive_index_at_long_wavelengths": 1.48, "electronic_permittivity": 2.19, "refractive_index_at_589_nm": 1.48, "refractive_index_at_589_nm_by_polarisation": {"across c": 1.48, "along c": 1.49}, "birefringence_at_long_wavelengths": 0.008, "birefringence_at_589_nm": 0.008, "abbe_number": 130, "onset_of_direct_absorption_at_1_per_μm_eV": 9.82, "onset_above_band_gap_eV": 0.04, "onset_of_direct_absorption_at_10_per_μm_eV": 10.21, "direct_absorption_at_589_nm_per_μm": 0, "efficiency_of_an_ideal_solar_cell_0.5_μm_thick_by_direct_absorption_percent": 0.0}, "ground_state": {"method": "r²SCAN", "program": "dft", "energy_above_hull_meV_per_atom": 0, "magnetic_order": "antiferromagnetic", "kind_of_order_is_decided_in_this_method": false}, "notes_on_the_results": {"notes": ["Every transition is moved up by 3.20 eV, which makes the least direct gap 9.79 eV, as in HSE06. That is also its band gap.", "The transition across r²SCAN's least direct gap is forbidden or nearly so: its Kane energy 2|p|²/m is under 0.01 eV. No transition at that point up to 3.0 eV higher has a mean Kane energy of 1 eV.", "The polarisations' onsets lie close together: their spread, from where one reaches 1 per μm to where all do, is 0.01 eV.", "Up to 17 eV, the mean ε₂, smoothed by 0.1 eV, has peaks of 0.29 at 10.2 eV, 2.8 at 13.2 eV and 4.2 at 14.4 eV.", "The remaining notes are on the crystal's structure and ground state.", "The magnetic order is undecided, since the lowest states are too close to rank with confidence.", "The gap depends on the order: in r²SCAN and on the same k-points, another state, with a net moment of 7.0 μB per formula unit, has a gap that is 0.12 eV narrower."]}, "run_times": {"this_property": ["HSE06 single point (18 atoms, 24 k-points, spin-polarised): 17 s on 16 vCPUs (Intel Xeon).", "r²SCAN single point with independent-particle optics (18 atoms, 192 k-points, 170 bands, k·p interpolation between the k-points, spin-polarised): 2.1 min on 16 vCPUs (Intel Xeon).", "r²SCAN single point with independent-particle optics (18 atoms, 192 k-points, 1 k-point for the optics, 73 empty bands, spin-polarised): 40 s on 16 vCPUs (Intel Xeon).", "Together these used 50 vCPU-minutes."]}}